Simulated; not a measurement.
{"formula": "AgAlO2", "space_group": "P6_3/mmc", "property": "point defect", "of": {"defect": "Ti on Al's site"}, "method": {"name": "HSE06 supercell at one k-point, with the atoms held where r²SCAN left them after a search in PBEsol, and corrected for its size", "program": "VASP 6.6.1, with our DFT code for the band gap and the permittivities, and pydefect 0.10.1 for the correction", "known_error": "Twenty donors' levels were 0.13 eV from measured ones on average, but the eight deeper than 0.1 eV were 0.3 off and the worst 1.2."}, "notes": ["Charges from +1 to −1 were calculated, in a supercell of 96 atoms whose images lie 10.0 Å apart. There, at one mean-value k-point, away from Γ, VASP relaxed eight defect structures with PBEsol, and then, with r²SCAN, the best at each charge that the defect held. A relaxation stops, often at its first step in the second functional, once it is predicted to gain under 4 meV more in the first or 8 meV in the second, and that gain is counted. One that runs out of steps may have up to 50 meV left. The size correction (after Kumagai and Oba) uses a static permittivity of 8.1 to 11.0 by axis.", "Only the nearest neighbours are listed, so longer bonds may be left out.", "The remaining notes are on the crystal's structure and ground state.", "r²SCAN puts Cu's and Ag's filled d levels too high, so such a compound's gap is typically 0.8 to 1.5 eV too narrow, and can close."], "caution": "Some of these results are doubtful; see the notes after them.", "structure": {"cell": {"a": 2.88, "c": 12.26}, "sites": [["Ag", "2c", "1/3", "2/3", 0.25], ["Al", "2a", 0, 0, 0], ["O", "4f", "1/3", "2/3", 0.0779]], "relaxed_in": "r²SCAN", "starting_structure": "a measured one from the Crystallography Open Database"}, "values": {"host_band_gap_eV": 2.84, "stable_charges": [1, 0], "further_charges_may_be_stable": true, "transition_levels": [{"charges": "+1/0", "above_valence_band_eV": 2.35, "below_conduction_band_eV": 0.49}]}, "ground_state": {"method": "r²SCAN", "program": "our DFT code", "energy_above_hull_meV_per_atom": 0, "magnetic_order": "none"}, "notes_on_the_results": {"notes": ["VASP then ran HSE06 on three of the defect's structures and on the perfect cell, with the atoms held. Those are the states that were stable in r²SCAN or might become so, and the hybrid hasn't tested any other charge. The valence-band top is the perfect cell's highest level, moved by r²SCAN's step from its k-point to the true top, and the gap of 2.8 eV is HSE06's by our DFT code.", "As the Fermi level rises through the gap, the defect's charge goes from +1 to 0. (+1/0) lies 2.35 eV above the valence-band top and 0.49 eV below the conduction-band bottom. No negative state was found to be stable in the gap (but no starting structure put a second electron into the first one's distortion).", "Counting from the valence-band top, the study from r²SCAN's energies, in the same gap, has (+1/0) at 2.23 eV. That study's energy at a charge of 0 isn't plain r²SCAN's, whose self-interaction tends to spread a carrier. The trapped electron's energy is taken from its orbital, as calculated in the same structure without that carrier.", "At a charge of +1, it has 6 O at 1.96 Å, where Al had 6 O at 1.92 Å. At a charge of 0, with one unpaired electron and 90% of the atoms' spin on one Ti, it has 6 O at 2.01 Å, where Al had 6 O at 1.92 Å.", "With self-interaction taken out, the study in r²SCAN traps an electron 0.61 eV from the conduction-band bottom, at a charge of 0. Methods can differ by half an eV or more on such a carrier, even on one structure.", "Where Ti has a partly filled d or f shell, its levels are less sure, since its structures and spins are r²SCAN's, and a hybrid too can misplace such a shell. At a charge of −1 the extra electrons spread widely from each of the search's usual starting structures that settled in PBEsol, whose conduction band lies too low. So three distorted starting structures were relaxed again at a k-point where that band lies 0.59 eV higher. None gave a settled structure with those electrons localised in the gap. A DX centre isn't ruled out.", "HSE06 often makes so wide a gap too narrow, by a few tenths of an eV or, in the widest, by over 2 eV, so levels may lie further from one edge or both than is given, and one just inside the true gap may be missed."]}, "run_times": {"this_property": ["Our DFT code, r²SCAN single point (8 atoms, 128 k-points): 5 s on 4 vCPUs (AMD EPYC).", "Our DFT code, HSE06 single point with band energies (8 atoms, 128 k-points, bands at 2 k-points): 14 s on 16 vCPUs (AMD EPYC).", "Our DFT code, r²SCAN single point with band energies (8 atoms, 300 k-points, bands at 4 k-points): 5 s on 4 vCPUs (AMD EPYC).", "Our DFT code, r²SCAN DFPT Γ-point phonons, permittivity and Born charges with their ground state (8 atoms, 300 k-points, further k-points of its own for the field's response): 13 s on 16 vCPUs (AMD EPYC).", "pydefect, finite-size charge corrections, 14 runs: 2 to 4 s each on 4 vCPUs, summing to 36 s.", "Its runs, timed or not, include those on the perfect crystal, and the semilocal search for the defect's structures."]}}